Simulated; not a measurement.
{"formula": "C24H46Cl2P2Pd", "space_group": "P-1", "property": "relaxed structure and formation energy", "method": {"name": "r²SCAN+rVV10", "program": "dft", "known_error": "On molecular and organic crystals with hydrogen in our tests, none with a Hubbard U, it put 14 formation energies 0.1 eV per atom below their measured enthalpies, and made volumes 5% too small, on average. Its competing phases and elements may have used any of our builds. Put on one zero, their energies agreed within 0.13 meV per atom in nine of ten, but about one magnetic run in fifty ended in another state."}, "notes": ["A learned potential took the relaxation's first steps, and DFT finished it. No distortion of lower symmetry was looked for, except any that an order of spins or orbitals brings, so the crystal may be unstable against one.", "The hull is built from a list of measured and predicted phases of these elements, in the same method. Most of those were relaxed by a learned potential and then loosely by DFT, which in a few left the potential's cell as it was.", "In our tests the cohesive energies of 22 transition metals missed by 0.4 eV per atom on average, and a compound carries its elements' errors in proportion.", "The formation energy leaves out zero-point energy, which matters with so much hydrogen.", "The cohesive energy is relative to free atoms, and not to free molecules.", "An organic compound can lie far above the hull and still keep, since its bonds change only over high barriers.", "The groups are judged by their atoms' distances, and leave out bonds to metals.", "A label such as C1 counts that element's sites, in the structure's order.", "Our list of phases has no other structure of this formula, so none was compared.", "In a crystal of molecules, the gap in r²SCAN+rVV10 was typically 35 to 45% narrower than by G₀W₀ in our tests."], "values": {"formation_energy_eV_per_atom": -0.198, "energy_above_hull_meV_per_atom": 54, "cohesive_energy_eV_per_atom": 4.29, "band_gap_eV": 2.86, "gap_is_direct": true, "least_direct_gap_eV": 2.86, "density_g_per_cm3": 1.54, "volume_Å3_per_atom": 8.24, "magnetic_order": "none", "covalent_groups_of_non_metals_per_formula_unit": {"C12H23P": 2}, "dimensions_of_bonding": 0, "is_polar": false, "nearest_neighbours_Å": {"C–H": 1.09, "C–P": 1.83, "Pd–Cl": 2.32}, "neighbours": {"Pd": "2 Cl at 2.32 Å and 2 P at 2.32 Å [PdCl₂P₂ square]", "C1 and C7": "1 H at 1.09 Å, 2 C at 1.54 Å (C–C–C 116°) and 1 P at 1.83 Å", "C2, C3, C4, C5, C6, C9, C10 and C11": "2 H at 1.09 to 1.10 Å (105 to 106° apart) and 2 C at 1.52 to 1.54 Å (C–C–C 111 to 117°)", "C8": "2 H at 1.09 Å (107° apart), 1 C at 1.53 Å and 1 P at 1.83 Å (C–C–P 113°)", "C12": "3 H at 1.09 Å and 1 C at 1.52 Å", "P": "3 C at 1.83 Å and 1 Pd at 2.32 Å", "H1, H2, H3, H4, H5, H6, H7, H8, H9, H10, H11, H12, H13, H14, H15, H16, H17, H18, H19, H20, H21, H22 and H23": "1 C at 1.09 to 1.10 Å", "Cl": "1 Pd at 2.32 Å"}, "lowest_mixture_of_other_formulas": [{"formula": "CH4", "space_group": "I-43m", "share_of_atoms": 0.428, "formation_energy_eV_per_atom": -0.258, "structure_is_from": "the Materials Project"}, {"formula": "C4H12PCl", "space_group": "P6_3mc", "share_of_atoms": 0.4, "formation_energy_eV_per_atom": -0.318, "structure_is_by_analogy": true}, {"formula": "C", "share_of_atoms": 0.146}, {"formula": "Pd3P", "space_group": "Pnma", "share_of_atoms": 0.018, "formation_energy_eV_per_atom": -0.513, "structure_is_from": "the Materials Project"}, {"formula": "HCl", "space_group": "Cmc2_1", "share_of_atoms": 0.009, "formation_energy_eV_per_atom": -0.632, "structure_is_from": "the Materials Project"}], "energy_above_that_mixture_meV_per_atom": 54}, "structure": {"cell": {"a": 7.691, "b": 7.72, "c": 10.982, "alpha": 97.36, "beta": 104.31, "gamma": 97.18}, "sites": [["Pd", "1a", 0, 0, 0], ["C", "2i", 0.0111, 0.3809, 0.2184], ["C", "2i", 0.0679, 0.1702, 0.3881], ["C", "2i", 0.0979, 0.4956, 0.7213], ["C", "2i", 0.1026, 0.9632, 0.6868], ["C", "2i", 0.148, 0.298, 0.312], ["C", "2i", 0.221, 0.5804, 0.6473], ["C", "2i", 0.2501, 0.8914, 0.7803], ["C", "2i", 0.3073, 0.7154, 0.011], ["C", "2i", 0.3071, 0.7798, 0.1488], ["C", "2i", 0.3444, 0.7528, 0.7197], ["C", "2i", 0.4383, 0.6982, 0.2445], ["C", "2i", 0.4388, 0.7673, 0.3809], ["P", "2i", 0.141, 0.8037, 0.8951], ["H", "2i", 0.0011, 0.3847, 0.6578], ["H", "2i", 0.0406, 0.2454, 0.4705], ["H", "2i", 0.0621, 0.0719, 0.742], ["H", "2i", 0.0868, 0.4555, 0.1644], ["H", "2i", 0.1736, 0.0947, 0.4277], ["H", "2i", 0.1392, 0.6024, 0.5559], ["H", "2i", 0.1794, 0.4361, 0.7964], ["H", "2i", 0.165, 0.0221, 0.619], ["H", "2i", 0.1693, 0.7487, 0.1599], ["H", "2i", 0.2262, 0.2286, 0.2564], ["H", "2i", 0.245, 0.4053, 0.3791], ["H", "2i", 0.2772, 0.5707, 0.9904], ["H", "2i", 0.3069, 0.4855, 0.6239], ["H", "2i", 0.3016, 0.7437, 0.3938], ["H", "2i", 0.3419, 0.9247, 0.1703], ["H", "2i", 0.3533, 1.0044, 0.8331], ["H", "2i", 0.4002, 0.5537, 0.2235], ["H", "2i", 0.4112, 0.8138, 0.6546], ["H", "2i", 0.4423, 0.754, 0.9977], ["H", "2i", 0.4542, 0.7226, 0.7947], ["H", "2i", 0.4244, 0.2731, 0.7678], ["H", "2i", 0.4864, 0.9102, 0.4045], ["H", "2i", 0.4735, 0.2952, 0.5494], ["Cl", "2i", 0.2202, 0.233, 0.9979]], "relaxed_in": "r²SCAN+rVV10", "before_relaxation": {"source": "a measured one from the Crystallography Open Database", "space_group": "P-1", "cell": {"a": 7.765, "b": 7.817, "c": 11.056, "alpha": 97.29, "beta": 103.06, "gamma": 96.62}, "sites": [["Pd", "1a", 0, 0, 0], ["C", "2i", 0.012, 0.377, 0.2167], ["C", "2i", 0.0571, 0.1664, 0.3855], ["C", "2i", 0.0946, 0.4972, 0.7234], ["C", "2i", 0.1121, 0.9628, 0.6897], ["C", "2i", 0.1425, 0.2901, 0.3096], ["C", "2i", 0.2211, 0.5783, 0.6494], ["C", "2i", 0.2525, 0.8861, 0.7824], ["C", "2i", 0.2954, 0.7092, 0.0065], ["C", "2i", 0.3023, 0.7791, 0.1458], ["C", "2i", 0.3456, 0.7471, 0.7217], ["C", "2i", 0.4325, 0.701, 0.2395], ["C", "2i", 0.4367, 0.771, 0.3748], ["P", "2i", 0.1384, 0.8018, 0.8951], ["H", "2i", 0.0106, 0.4035, 0.667], ["H", "2i", 0.0255, 0.2369, 0.4536], ["H", "2i", 0.0737, 0.0584, 0.7368], ["H", "2i", 0.0822, 0.4426, 0.1698], ["H", "2i", 0.1466, 0.0991, 0.423], ["H", "2i", 0.1496, 0.6044, 0.5718], ["H", "2i", 0.1651, 0.4457, 0.7895], ["H", "2i", 0.1702, 0.0113, 0.63], ["H", "2i", 0.1837, 0.7541, 0.1598], ["H", "2i", 0.2112, 0.2247, 0.2623], ["H", "2i", 0.2259, 0.3817, 0.3686], ["H", "2i", 0.2626, 0.5835, 0.9916], ["H", "2i", 0.2944, 0.4927, 0.6272], ["H", "2i", 0.3196, 0.7454, 0.3889], ["H", "2i", 0.336, 0.9048, 0.1608], ["H", "2i", 0.3452, 0.9827, 0.8287], ["H", "2i", 0.3991, 0.5753, 0.2248], ["H", "2i", 0.4054, 0.7985, 0.664], ["H", "2i", 0.4137, 0.7351, 0.9922], ["H", "2i", 0.4368, 0.7155, 0.7872], ["H", "2i", 0.4486, 0.2738, 0.774], ["H", "2i", 0.4735, 0.895, 0.3906], ["H", "2i", 0.4803, 0.283, 0.5695], ["Cl", "2i", 0.2227, 0.2222, 0.9991]]}}, "measured": ["Measured at 100 K: a = 7.765 Å, b = 7.817 Å, c = 11.056 Å, α = 97.29°, β = 103.06° and γ = 96.62° (Lister et al., Organometallics, 2014; COD 4082498). The relaxed volume is 3.6% smaller. In the measured cell, the relaxed fractional coordinates put every atom but H within 0.10 Å of its measured place, and every H within 0.25 Å. A measured place of H is often rough, above all where it was found with X-rays, which hardly see H and put it too near the atom that it is bonded to."], "notes_on_the_results": {"notes": ["The strongest bonds, judged by their lengths, form separate PdC₂₄P₂H₄₆Cl₂ groups, and the shortest contact between those is H–H at 2.26 Å. Between atoms other than H it is C–Cl at 3.63 Å.", "The formation energy is relative to fcc Pd (ferromagnetic in r²SCAN+rVV10, unlike the real metal; the moments lower that metal by about 10 meV per Pd atom), graphite, black P (measured enthalpies usually start from red P or else from white P, which lies higher), H₂ molecules and Cl₂ molecules.", "No moments survive from a start with parallel spins.", "The band gap is direct, at Γ. The valence bands are as high at a point near k = (0.34, 0.39, −0.65), to within 0.01 eV. Here k is in the reciprocal axes of the conventional cell."]}, "run_times": {"relaxation_and_ground_state": ["The learned potential PET-MAD, first guess at the structure, which DFT may not use (75 atoms): 44 s on 4 vCPUs (AMD EPYC).", "r²SCAN+rVV10 single point (75 atoms, 18 k-points, spin-polarised): 36 s on 16 vCPUs (Intel Xeon).", "r²SCAN+rVV10 relaxation, 2 runs (75 atoms): 42 s (18 k-points, 11 steps) and 42 s (72 k-points, 2 steps) on 16 vCPUs (Intel Xeon).", "r²SCAN+rVV10 single point with band energies, 2 runs (75 atoms, 18 k-points): 32 s (bands at 81 k-points) and 42 s (bands at 22 k-points) on 16 vCPUs (Intel Xeon).", "Together these used 55 vCPU-minutes."]}}